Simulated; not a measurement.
{"material": "amorphous Ge₂₇Sb₂₅Ga₁₇Te₃₁", "family": "selector and phase-change alloys", "design": {"base": "Sb", "second": "Te", "second_percent": 31, "third": "Ge", "third_percent": 27, "fourth": "Ga", "fourth_percent": 17}, "nominal_atomic_percent": {"Ga": 17.0, "Ge": 27.0, "Sb": 25.0, "Te": 31.0}, "method": "One cell of this glass, which learned potentials quenched from the melt and DFT then relaxed. One cell's values scatter about the glass's. The melts were cooled under a load, which was chosen to bring six trial glasses near their measured densities. So fast a quench leaves more disorder than a real glass has, and the composition may really crystallise or unmix. VASP then calculated the cells in r²SCAN+rVV10 at one k-point, without spin. A cell counts as relaxed if no force is over 0.15 eV/Å. A learned potential proposes how the ions follow a strain or a field, and directions in which it slides are pinned. That can leave one cell's modulus a fifth too high. The moduli are Voigt's averages, an upper bound. Neighbours are counted within 0.4 Å of the sum of their covalent radii but not across four-membered rings, and their means are over the atoms. The mean bond length averages each kind of bond's median. The formation energy is from the elements' crystals and molecules, whose runs had their own cutoff and k-meshes, with no correction. The electrons' responses are plain r²SCAN's. The spectrum is of independent electrons on a finer mesh, with the empty bands raised by HSE06's shift. Tauc's line is fitted where α is 100,000 to 400,000 per cm. The index is at 1550 nm, from that spectrum alone. The index leaves out the defects' absorption, below the Tauc gap or under 0.25 eV in r²SCAN. A nearly gapless cell's index can be a fifth from the others'.", "check_against_measurements": {"summary": "Against measurements on chalcogenide films and glasses, this method's mean error, and its root-mean-square error in a change, were: density 3% low and 4% (32 cases, and 1 with no value); Young's modulus 14% low and 20% (32 cases); index 7% high and 11% (18 cases); dielectric constant κ 4% high and 24% (8 cases, and 2 with no value); Tauc gap 22% low and 29% (27 cases). Over amorphous materials of all sorts, they were 1% high and 2% for 50 bond lengths, and 1% high and 13% for 53 coordination numbers. Between like materials the Tauc gap did no better than predicting no change. There were too few cases to judge dielectric constant κ. No formation energy or thermal conductivity was compared.", "properties": {"density": {"bar": "met", "least_change_taken_as_resolved": "10%"}, "Young's modulus": {"bar": "missed, with an error in a change of 20%, against a bar of 13% and 44% for predicting no change", "least_change_taken_as_resolved": "22%"}, "refractive index": {"bar": "missed, with an error in a change of 11%, against a bar of 3.5% and 22% for predicting no change", "least_change_taken_as_resolved": "13%"}, "mean bond length": {"bar": "missed, with an error in a change of 2.7% among films, against a bar of 2% and 22% for predicting no change", "least_change_taken_as_resolved": "4%"}, "mean coordination number": {"bar": "missed, with an error in a change of 13% (15% among films), against a bar of 10% and 69% for predicting no change", "least_change_taken_as_resolved": "17%"}}, "failed": {"Tauc gap, between like materials": "an error in a change of 29%, against a bar of 9% and 24% for predicting no change"}}, "atoms_in_the_cell": {"Ga": 17, "Ge": 27, "Sb": 25, "Te": 31}, "density_g_per_cm3": 5.67, "youngs_modulus_gpa": 40.882, "mean_coordination": 3.3, "mean_bond_length_angstrom": 2.685, "formation_energy_ev_per_atom": -0.017, "refractive_index": 5.085, "tauc_gap_ev": 0.445, "bulk_modulus_gpa": 28.872, "shear_modulus_gpa": 16.172, "hse06_gap_between_levels_at_gamma_ev": 0.695, "failures": ["It gave no response to a field. Its Born charges missed their sum rule by over 0.1 e an atom, as a stalled run's can, and it is left out."], "structure_from_the_learned_potential": {"cubic_cell_side_angstrom": 14.365, "positions_angstrom": {"Ga": [[1.725, 6.367, 9.223], [7.684, 6.368, 1.666], [8.36, 3.133, 3.537], [2.943, 13.354, 10.296], [7.131, 14.186, 1.219], [11.769, 10.909, 8.954], [6.664, 9.968, 1.28], [7.336, 3.083, 12.62], [6.473, 13.292, 8.417], [13.016, 7.506, 12.228], [1.885, 0.798, 13.9], [1.01, 8.739, 6.075], [11.509, 12.491, 2.21], [9.996, 9.173, 0.385], [8.234, 9.865, 7.699], [7.436, 8.625, 11.851], [6.002, 5.466, 9.171]], "Ge": [[9.762, 7.93, 11.093], [4.409, 9.142, 0.761], [13.867, 0.534, 0.268], [4.632, 3.046, 1.386], [1.009, 4.966, 5.251], [10.668, 5.166, 6.001], [1.864, 5.528, 2.919], [1.935, 12.625, 5.971], [5.002, 8.145, 6.821], [5.097, 2.379, 13.418], [4.205, 5.445, 2.036], [3.996, 9.904, 12.788], [4.09, 6.799, 14.296], [13.237, 0.304, 8.072], [3.412, 1.411, 10.08], [7.256, 3.687, 10.258], [12.397, 3.068, 3.045], [11.812, 9.645, 4.319], [14.031, 2.878, 4.955], [2.608, 2.249, 7.843], [4.157, 9.718, 8.582], [9.321, 4.645, 1.923], [5.101, 8.87, 10.828], [6.076, 0.085, 13.392], [13.184, 2.843, 0.747], [2.242, 4.696, 7.431], [5.478, 12.263, 5.012]], "Sb": [[0.943, 7.179, 13.544], [9.41, 2.915, 14.314], [10.41, 1.355, 3.365], [1.393, 9.783, 12.338], [11.419, 5.512, 3.301], [4.665, 12.436, 12.142], [5.997, 1.496, 9.226], [1.154, 4.126, 0.717], [2.347, 10.136, 2.293], [0.845, 11.503, 0.206], [9.491, 1.093, 7.395], [3.281, 13.034, 0.174], [7.864, 11.48, 9.788], [9.948, 14.243, 0.9], [0.393, 13.026, 11.151], [11.539, 14.365, 5.666], [12.041, 13.582, 13.255], [10.467, 6.49, 8.837], [3.969, 12.353, 8.003], [14.248, 1.398, 10.386], [11.787, 3.702, 13.0], [11.568, 1.321, 11.408], [4.973, 2.048, 6.578], [2.727, 2.816, 12.269], [0.909, 0.827, 6.365]], "Te": [[8.14, 0.446, 11.888], [6.202, 1.64, 3.01], [8.424, 3.577, 6.109], [3.227, 12.918, 3.685], [12.344, 3.213, 6.937], [10.351, 11.938, 4.523], [10.817, 9.269, 7.164], [9.809, 3.865, 9.777], [4.063, 6.383, 10.761], [6.685, 6.47, 13.577], [1.569, 8.981, 8.708], [13.843, 13.719, 2.635], [7.783, 7.138, 8.036], [14.122, 12.054, 8.513], [6.075, 5.976, 3.676], [10.235, 12.957, 9.406], [7.56, 13.848, 6.119], [6.703, 9.724, 5.533], [13.644, 6.787, 5.938], [8.645, 8.62, 2.558], [10.582, 6.913, 13.429], [13.784, 5.707, 10.375], [7.075, 12.099, 2.759], [3.236, 8.245, 4.867], [14.14, 10.814, 5.084], [0.635, 7.732, 1.99], [12.238, 10.142, 1.257], [11.726, 9.777, 11.366], [4.811, 4.915, 6.833], [8.15, 10.665, 13.504], [2.341, 1.912, 2.075]]}}, "structure_relaxed_by_dft": {"cubic_cell_side_angstrom": 14.377, "positions_angstrom": {"Ga": [[1.767, 6.438, 9.223], [7.73, 6.277, 1.676], [8.356, 2.991, 3.594], [2.888, 13.408, 10.317], [7.09, 14.124, 1.142], [11.845, 10.879, 8.992], [6.647, 9.903, 1.253], [7.096, 3.86, 12.932], [6.351, 13.377, 8.482], [13.005, 7.416, 12.363], [1.889, 0.731, 13.962], [1.014, 8.755, 6.077], [11.483, 12.41, 2.181], [9.971, 9.184, 0.298], [8.322, 9.775, 7.477], [7.652, 9.336, 11.282], [6.067, 5.479, 9.129]], "Ge": [[9.859, 8.121, 10.956], [4.393, 9.065, 0.659], [13.847, 0.474, 0.225], [4.562, 2.98, 1.493], [1.017, 4.954, 5.256], [10.648, 5.181, 5.996], [1.835, 5.521, 2.932], [1.902, 12.648, 5.919], [5.006, 8.123, 6.85], [5.074, 2.508, 13.5], [4.176, 5.407, 2.027], [4.025, 9.941, 12.725], [4.089, 6.671, 14.208], [13.19, 0.35, 8.184], [3.305, 1.47, 10.184], [7.207, 3.759, 10.46], [12.425, 3.028, 3.042], [11.848, 9.533, 4.183], [14.03, 2.868, 5.002], [2.549, 2.289, 7.941], [4.135, 9.765, 8.54], [9.333, 4.512, 1.983], [5.153, 8.986, 10.757], [6.161, 0.248, 13.282], [13.165, 2.801, 0.72], [2.261, 4.721, 7.437], [5.497, 12.385, 5.028]], "Sb": [[0.991, 7.112, 13.65], [9.226, 2.862, 14.24], [10.442, 1.276, 3.349], [1.38, 9.733, 12.368], [11.429, 5.494, 3.276], [4.655, 12.529, 12.131], [5.97, 1.51, 9.484], [1.128, 4.092, 0.752], [2.455, 10.077, 2.322], [0.935, 11.476, 0.253], [9.712, 1.025, 7.463], [3.395, 13.051, 0.254], [7.876, 11.416, 9.526], [9.929, 14.163, 0.895], [0.372, 12.993, 11.158], [11.629, 14.27, 5.588], [11.952, 13.59, 13.246], [10.495, 6.449, 8.79], [3.883, 12.425, 8.003], [14.306, 1.4, 10.486], [11.684, 3.693, 13.033], [11.594, 1.344, 11.397], [4.98, 1.998, 6.774], [2.66, 2.853, 12.419], [0.86, 0.845, 6.444]], "Te": [[8.284, 0.516, 11.875], [6.203, 1.528, 3.031], [8.465, 3.478, 6.165], [3.263, 13.012, 3.698], [12.345, 3.282, 6.963], [10.373, 11.854, 4.556], [10.943, 9.234, 7.173], [9.733, 3.893, 9.907], [4.144, 6.476, 10.699], [6.775, 6.497, 13.578], [1.544, 9.049, 8.709], [13.82, 13.65, 2.585], [7.835, 7.079, 7.884], [14.123, 12.11, 8.505], [6.051, 6.059, 3.647], [10.25, 12.865, 9.512], [7.658, 13.847, 6.263], [6.618, 9.722, 5.451], [13.675, 6.779, 5.957], [8.653, 8.597, 2.493], [10.402, 6.921, 13.305], [13.943, 5.673, 10.49], [7.065, 12.072, 2.739], [3.229, 8.102, 4.898], [14.136, 10.782, 4.993], [0.624, 7.756, 2.095], [12.257, 10.05, 1.228], [11.922, 9.814, 11.442], [4.848, 4.863, 6.801], [8.137, 10.77, 13.521], [2.248, 1.884, 2.2]]}}, "run_times": ["melt and quench on a learned NEP in LAMMPS, and an anneal on PET-MAD-S 1.6, 6 runs (100 atoms): 735 to 1,017 s each on 4 vCPUs (AMD EPYC, Intel Xeon).", "r²SCAN+rVV10 relaxation in VASP, 6 runs (100 atoms): 487 to 1,175 s each on 16 vCPUs (AMD EPYC, Intel Xeon).", "r²SCAN response to a field in VASP, with no result, 2 runs: 95 to 123 s each on 16 vCPUs (AMD EPYC).", "r²SCAN+rVV10 elastic constants in VASP, 6 runs (100 atoms): 646 to 3,573 s each on 16 vCPUs (AMD EPYC, Intel Xeon).", "HSE06 levels in VASP, 4 runs (100 atoms): 206 to 276 s each on 16 vCPUs (AMD EPYC).", "r²SCAN optical spectrum in VASP, 4 runs (100 atoms): 412 to 598 s each on 16 vCPUs (AMD EPYC, Intel Xeon).", "r²SCAN response to a field in VASP, 2 runs (100 atoms): 3,277 to 3,364 s each on 16 vCPUs (AMD EPYC, Intel Xeon).", "r²SCAN+rVV10 force constants in VASP (100 atoms): 623 s on 16 vCPUs (AMD EPYC)."]}